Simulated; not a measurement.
{"formula": "Sr(VO)2(AsO4)2", "space_group": "P2_12_12_1", "property": "band gap and magnetic moments under pressure", "method": {"name": "r²SCAN+U (U = 1 eV on V), from cells of slightly less and more volume with the shape and atoms relaxed, at 0 K", "program": "dft", "known_error": "In our tests of r²SCAN on nine mostly stiff crystals without moments, the gap's dE/d ln V was on average 1.0 eV from the measured one and its dE/dP 7 meV per GPa, though a soft crystal's error per GPa can be many times that, and those tests say nothing of a magnet's slopes."}, "notes": ["The remaining notes are on the crystal's structure and ground state.", "r²SCAN+U can choose the wrong magnetic order, or give one to a crystal that really has none.", "A U can give moments to a compound with one d electron that really has none, as it does the metal SrVO₃, and VO₂, whose ions really pair."], "caution": "The crystal's structure or ground state is in some doubt; see the notes after the results.", "structure": {"cell": {"a": 4.909, "b": 12.552, "c": 12.735}, "sites": [["Sr", "4a", 0.2424, 0.0056, 0.2674], ["V", "4a", 0.004, 0.8473, 0.0066], ["V", "4a", 0.2241, 0.2427, 0.0971], ["As", "4a", 0.0447, 0.4675, 0.9983], ["As", "4a", 0.2371, 0.2619, 0.7193], ["O", "4a", 0.0197, 0.1868, 0.223], ["O", "4a", 0.0216, 0.2018, 0.8029], ["O", "4a", 0.0186, 0.7132, 0.4892], ["O", "4a", 0.095, 0.3943, 0.1096], ["O", "4a", 0.0912, 0.8988, 0.6042], ["O", "4a", 0.1032, 0.3653, 0.6506], ["O", "4a", 0.1712, 0.8463, 0.1465], ["O", "4a", 0.1701, 0.4802, 0.4475], ["O", "4a", 0.1777, 0.0583, 0.4554], ["O", "4a", 0.2405, 0.7311, 0.968]], "relaxed_in": "r²SCAN+U (U = 1 eV on V)", "starting_structure": "a calculated one from the Materials Project"}, "values": {"gap_slope_with_pressure_meV_per_GPa": -15.5, "gap_slope_with_log_volume_eV": 1.34, "least_direct_gap_slope_with_log_volume_eV": 1.34, "log_moment_slope_with_log_volume": 0.41, "hydrostatic_bulk_modulus_GPa": 86.5}, "ground_state": {"method": "r²SCAN+U", "program": "dft", "energy_above_hull_meV_per_atom": 0, "band_gap_eV": 1.41, "magnetic_order": "antiferromagnetic", "kind_of_order_is_decided_in_this_method": false}, "notes_on_the_results": {"notes": ["With 2% less and more volume (steps of 0.02 in ln V), and the shape and atoms relaxed, in the same magnetic order, the pressure changes by +1.80 and −1.66 GPa, which is a bulk modulus of 86.5 GPa. Each 1% of volume changes a by 0.37%, b by 0.32% and c by 0.31%.", "The r²SCAN+U gap changes by −27 meV when squeezed and by +27 meV when stretched, so dE/d ln V is 1.34 eV and dE/dP is −15.5 meV per GPa.", "The gap stays direct, so the least direct gap has nearly the same slope.", "The integral of the spin density's size, which is 0.18 μB per atom, changes by −0.81% when squeezed and by +0.81% when stretched, so d ln m/d ln V is 0.41.", "The remaining notes are on the crystal's structure and ground state.", "The magnetic order is undecided, since the lowest states are too close to rank with confidence.", "The gap depends on the order: in r²SCAN+U and on the same k-points, another state, with a net moment of 2.0 μB per formula unit, has a gap that is 0.07 eV narrower."]}, "run_times": {"this_property": ["r²SCAN+U relaxation in a fixed cell, 6 runs (60 atoms, 72 k-points, spin-polarised): from 3.0 min (3 steps) to 9.9 min (6 steps) on 16 vCPUs (AMD EPYC), summing to 41 min.", "r²SCAN+U single point with band energies, 3 runs (60 atoms, 72 k-points, bands at 19 k-points, spin-polarised): 2.5 to 3.2 min each on 16 vCPUs (AMD EPYC), summing to 8.2 min.", "Together these used 13 vCPU-hours."]}}